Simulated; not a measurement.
{"formula": "Am5Ta2O12", "space_group": "C2/m", "property": "magnetic ground state among collinear orders", "method": {"name": "r²SCAN", "program": "dft", "known_error": "On compounds of Ce, Yb and the actinides in our tests, it told rightly whether a magnet has a net moment or is an antiferromagnet in 29 of 41, and gave moments to 30 of 43 that have no magnetic order."}, "notes": ["The moments are spins alone, and a site's is that within a sphere whose radius is about 0.4 of its atom's shortest bond.", "A label such as Am1 counts that element's sites, in the structure's order.", "The values with spin–orbit coupling rest on a further run, with no atom moved and the spins started along c. All the others leave it out.", "The polarisation is averaged over about 0.1 eV.", "Nearly all the compounds of Am from which the hull is built are copies of like elements' compounds, so a missing competing phase is likelier than usual.", "A partly filled 5f shell has several states in r²SCAN, and a calculation can end in one that is up to 0.1 eV per atom above the lowest, with another gap and another ranking of the magnetic orders. In our tests against measurement, r²SCAN bound trivalent americium too weakly, by about 0.8 eV for each Am atom, and tetravalent by 0.4. So it can make americium divalent where it really isn't.", "The moments on americium are the spins alone, without the orbital moment. In trivalent americium, the usual kind, the orbital moment cancels the spin, so americium may really have no moment.", "Without a U, r²SCAN can turn an insulating oxide or halide with moments into a metal.", "r²SCAN can give a metal moments that are too large, or that the real one lacks, and can choose the wrong order."], "caution": "Some of these results are doubtful; see the notes after them.", "values": {"magnetic_order": "ferromagnetic", "kind_of_order_is_decided_in_this_method": true, "net_moment_μB_per_formula_unit": 31.0, "magnetisation_T": 1.28, "site_moments_μB": {"Am1": 5.63, "Am2": 5.51, "Am3": 5.63, "Ta": 0.05, "O3": -0.08}, "spin_polarisation_at_fermi_level_percent": 100, "whole_band_gap_of_the_insulating_spin_eV": 3.18, "with_spin_orbit": {"sizes_of_spin_moments_μB": {"Am": {"from": 5.32, "to": 5.44}}, "net_spin_moment_μB_per_formula_unit": 30.17}, "without_it_on_the_same_k_points": {"sizes_of_spin_moments_μB": {"Am": {"from": 5.51, "to": 5.63}}, "net_spin_moment_μB_per_formula_unit": 31.0}, "list_of_orders": [{"order": "parallel spins", "energy_meV_per_magnetic_atom": 0}, {"order": "spins opposed in none of the Am2–Am3 pairs at 3.55 Å, none of the Am2–Am2 pairs at 3.68 Å, all of the Am3–Am3 pairs at 3.96 Å and none of the Am2–Am3 pairs at 4.83 Å", "energy_meV_per_magnetic_atom": 5.0}, {"order": "spins opposed in none of the Am2–Am3 pairs at 3.55 Å, half of the Am2–Am2 pairs at 3.68 Å, half of the Am3–Am3 pairs at 3.96 Å and none of the Am2–Am3 pairs at 4.83 Å", "energy_meV_per_magnetic_atom": 10.4}, {"order": "spins opposed in none of the Am2–Am3 pairs at 3.55 Å, all of the Am2–Am2 pairs at 3.68 Å, all of the Am3–Am3 pairs at 3.96 Å and all of the Am2–Am3 pairs at 4.83 Å", "energy_meV_per_magnetic_atom": 22}]}, "structure": {"cell": {"a": 12.859, "b": 6.065, "c": 7.574, "beta": 107.38}, "sites": [["Am", "2a", 0, 0, 0], ["Am", "4i", 0.3002, 0, 0.1365], ["Am", "4i", 0.3063, 0, 0.6703], ["Ta", "4h", 0, 0.245, 0.5], ["O", "4i", 0.0006, 0, 0.6748], ["O", "4i", 0.5001, 0, 0.6767], ["O", "8j", 0.1529, 0.2478, 0.0746], ["O", "8j", 0.1588, 0.2653, 0.5796]], "relaxed_in": "r²SCAN", "starting_structure": "a guess, made by putting other elements into another crystal's structure, with its cell estimated from like compounds, by learned potentials and a fit to DFT's volumes"}, "ground_state": {"method": "r²SCAN", "program": "dft", "energy_above_hull_meV_per_atom": 44}, "notes_on_the_results": {"notes": ["By their coarse meshes of k-points, the list's energies can be several meV off.", "The pairs that O bridges at over 140° are Am–O–Am at 4.83 Å (149°).", "This is the lowest state found from 15 collinear starts. The list's distances and energies, per Am, are from rougher runs with fewer k-points, on the structure relaxed from parallel spins. With the two compared states relaxed and with the full k-points, the best other state lies 4.9 meV per Am higher. The list leaves out further states, from +14.8 up.", "It is a half-metal, with its gap in the minority spin. r²SCAN puts the filled 5f levels of americium too high and the empty ones too low, which can close a gap, and then makes its magnetic order and spin polarisation unreliable.", "Spin–orbit coupling takes the ground state's density of states at the Fermi level from 0.38 to 0.55 per eV per atom. So large a change may come from a sharp peak, and is then unreliable."]}}